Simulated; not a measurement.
{"formula": "Cu3TaTe4", "space_group": "P-43m", "property": "point defect", "of": {"defect": "I on Te's site"}, "method": {"name": "r²SCAN+rVV10 supercell at one k-point, searched from several starting structures in PBEsol, corrected for its size, and set against HSE06's band edges", "program": "VASP 6.6.1, with our DFT code for the band edges and the permittivity, and pydefect 0.10.1 for the correction", "known_error": "Twenty donors' levels were 0.15 eV from measured ones on average, but the seven deeper than 0.1 eV were 0.4 off and the worst 1.4; formation energies were 0.5 eV off for Schottky and Frenkel pairs, nearly all in halides, and a like calculation of neutral oxygen vacancies was 0.8 eV off."}, "notes": ["Charges from +1 to −1 were calculated, in a supercell of 48 atoms whose images lie 10.2 Å apart. There, at one mean-value k-point, away from Γ, VASP relaxed eleven defect structures with PBEsol, and then, with r²SCAN+rVV10, the best at each charge that the defect held. A relaxation stops, often at its first step in the second functional, once it is predicted to gain under 4 meV more in the first or 8 meV in the second, and that gain is counted. One that runs out of steps may have up to 50 meV left. The size correction (after Kumagai and Oba) uses a static permittivity of 9.2.", "I₂ is taken as no richer than at 1000 K and 1 bar, and all else is at 0 K.", "The remaining notes are on the crystal's structure and ground state.", "r²SCAN+rVV10 puts Cu's and Ag's filled d levels too high, so such a compound's gap is typically 0.6 to 1.1 eV too narrow, and can close."], "caution": "Some of these results are doubtful; see the notes after them.", "values": {"host_band_gap_eV": 1.72, "stable_charges": [1, 0], "further_charges_may_be_stable": true, "transition_levels": [{"charges": "+1/0", "above_valence_band_eV": null, "below_conduction_band_eV": null}], "formation_energy_with_fermi_level_at_valence_band_top_eV": {"+1": 0.59, "0": null, "-1": 3.71}, "formation_energy_with_fermi_level_in_mid_gap_eV": 1.45, "growth_for_these_energies": {"favours_the_defect": "most", "chemical_potentials_from_elements_at_0_K_eV": {"I": -1.06, "Te": -0.53}, "in_equilibrium_with": ["elemental Cu", "I₂ gas at 1000 K and 1 bar", "solid Ta₂Te₃ from the Materials Project"]}, "unpaired_electrons": {"+1": 0, "0": 1}}, "structure": {"cell": {"a": 5.903}, "sites": [["Cu", "3c", 0, 0.5, 0.5], ["Ta", "1b", 0.5, 0.5, 0.5], ["Te", "4e", 0.2409, 0.2409, 0.2409]], "relaxed_in": "r²SCAN+rVV10", "starting_structure": "a calculated one from the Materials Project"}, "ground_state": {"method": "r²SCAN+rVV10", "program": "our DFT code", "energy_above_hull_meV_per_atom": 0, "magnetic_order": "none"}, "notes_on_the_results": {"notes": ["Aligned by the mean electrostatic potential, HSE06's valence-band top lies 0.35 eV below r²SCAN+rVV10's, and its conduction-band bottom 0.12 eV above r²SCAN+rVV10's, whose gap is 1.25 eV with the supercell's settings. These values leave out spin–orbit coupling, which narrows the ground state's gap by 0.09 eV. Unless it is said below, a deep level stays put while those edges move, so its depth changes by that edge's shift.", "It isn't known whether the defect can turn negative.", "At a charge of +1, it has 3 Cu at 2.69 Å and 1 Ta at 2.69 Å, where Te had 3 Cu at 2.59 Å and 1 Ta at 2.65 Å. At a charge of 0 the defect has the localised electron. 39% of its orbital is on one Ta, with 9% on one Cu, 8% on one Te and 7% on one I nearby. The Ta's 3 bonds to Te, of 2.64 Å, lengthen by 0.03 Å, and its bond to I, of 2.69 Å, lengthens by 0.06 Å.", "The following capture's numbers are only for information, and aren't settled, since the energy of one of its two charges isn't. At a charge of 0 the defect can capture a hole from the valence-band top, which frees 1.20 eV. The atoms then move, by 3.3 amu^½ Å in mass-weighted distance, and give 0.13 eV to phonons, so the emission peaks at 1.07 eV. By the forces that set off that motion, the phonons' mean energy is 13 meV, and so the Huang–Rhys factor is 10. That makes the band 0.10 eV wide at half its height in the cold, and 0.20 eV at 300 K. The two states' parabolas cross 2.1 eV up, which is the classical barrier to capture without light. Any error in HSE06's gap passes into these energies.", "At a charge of −1 the extra electrons spread widely from each of the search's usual starting structures that settled in PBEsol, whose conduction band lies too low. So four distorted starting structures were relaxed again at a k-point where that band lies 0.23 eV higher. None gave a settled structure with those electrons localised in the gap. A DX centre isn't ruled out.", "At a charge of 0 the electron is loosely trapped. In our tests such ones came out up to 1.1 eV deeper than in HSE06, so that charge's energy and levels aren't settled.", "These numbers aren't settled, and are only for information. With the Fermi level at the valence-band top, the formation energy came out at 1.79 eV at a charge of 0. A localised carrier's energy is from an orbital of the distorted cell without it, and moves with its band edge from r²SCAN to HSE06. Counted from the valence-band top, the runs put the level (+1/0) at 1.20 eV.", "At a charge of −1, where it isn't stable, the last carriers may be the band's own, which only so small a cell holds near the defect. Only the nearest neighbours are listed, so longer bonds may be left out."]}, "run_times": {"this_property": ["Our DFT code, r²SCAN single point, 2 runs (8 atoms): 6 s (54 k-points) and 14 s (256 k-points) on 4 vCPUs.", "Our DFT code, r²SCAN single point with band energies, 3 runs (8 atoms): from 7 s (5×5×5 k-mesh, bands at 4 k-points) to 19 s (54 k-points, bands at 29 k-points) on 4 vCPUs, summing to 38 s.", "Our DFT code, HSE06 single point with band energies (8 atoms, 5×5×5 k-mesh, bands at 6 k-points): 1.9 min on 16 vCPUs (Intel Xeon).", "Our DFT code, r²SCAN DFPT Γ-point phonons, permittivity and Born charges with their ground state (8 atoms, 5×5×5 k-mesh, further k-points of its own for the field's response): 22 s on 16 vCPUs (AMD EPYC).", "pydefect, finite-size charge corrections, 15 runs: 2 to 3 s each on 4 vCPUs, summing to 34 s.", "Its runs, timed or not, include those on the perfect crystal, and any on an element, but not those behind its hull of competing phases."]}}